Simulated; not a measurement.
{"material": "amorphous Sn₈₀In₁₄Si₆ oxide", "nominal_atomic_percent": {"In": 4.78, "O": 65.87, "Si": 2.05, "Sn": 27.3}, "how_its_cells_were_made": "The learned potential PET-MAD-S 1.6 cooled 6 melts of about 100 atoms (starting temperature 3500 to 3700 K) at 77 to 81 K/ps, with its pressure corrected to DFT's, to 45% of their starting temperature, and then to 300 K in a few ps. VASP, in r²SCAN+rVV10 without spin, then relaxed each glass's atoms and volume at 0 K. Springs kept the hot anions from pairing. So fast a quench leaves more disorder than a real glass has, and the composition may really crystallise or unmix.", "cell": "Number 6 of 6. One cell's values scatter about the glass's.", "atoms_in_the_cell": {"In": 4, "O": 64, "Si": 2, "Sn": 27}, "structure": {"method": "A learned potential's quench, last relaxed in r²SCAN+rVV10 by our DFT code.", "cubic_cell_side_angstrom": 10.905, "positions_angstrom": {"In": [[5.19, 2.13, 4.06], [1.76, 10.52, 7.09], [2.47, 3.0, 2.15], [4.7, 9.77, 8.56]], "O": [[7.29, 0.95, 4.8], [3.71, 9.72, 6.64], [5.39, 2.78, 8.43], [8.57, 7.21, 7.31], [3.43, 6.58, 3.89], [4.11, 4.96, 9.65], [6.58, 9.29, 7.45], [3.47, 0.69, 8.61], [10.83, 1.15, 10.72], [1.47, 9.19, 5.46], [3.03, 3.15, 4.17], [3.62, 7.9, 8.89], [5.79, 9.84, 10.27], [4.48, 7.45, 0.92], [2.5, 6.68, 6.38], [1.77, 9.83, 9.18], [4.84, 7.1, 6.11], [5.1, 1.81, 6.11], [9.11, 1.41, 2.38], [1.87, 7.91, 0.66], [5.93, 6.14, 8.25], [6.97, 2.89, 2.93], [1.8, 10.76, 0.91], [3.5, 9.09, 3.43], [0.42, 0.81, 8.16], [8.12, 0.92, 10.66], [1.24, 1.27, 3.09], [2.24, 1.5, 6.12], [10.69, 7.75, 10.35], [6.9, 5.4, 0.06], [7.54, 3.54, 5.5], [8.99, 9.9, 9.1], [2.96, 4.88, 1.29], [7.61, 4.05, 8.24], [6.98, 8.87, 1.68], [1.85, 5.86, 8.81], [7.41, 6.57, 5.01], [9.11, 3.73, 0.82], [10.21, 1.97, 5.27], [5.17, 4.34, 4.25], [10.71, 6.66, 5.13], [6.06, 2.84, 0.13], [1.43, 4.47, 5.71], [0.28, 7.75, 7.86], [9.41, 7.91, 3.23], [7.99, 1.01, 7.5], [9.72, 2.9, 9.07], [9.4, 5.45, 9.65], [0.5, 9.63, 2.89], [2.09, 2.96, 8.67], [4.04, 1.2, 2.63], [9.84, 6.13, 1.43], [2.54, 2.43, 0.2], [3.94, 4.39, 6.86], [10.03, 4.76, 7.2], [9.58, 9.72, 1.01], [0.57, 4.59, 0.13], [1.01, 6.95, 2.8], [7.85, 7.88, 10.32], [6.66, 9.11, 4.88], [6.76, 6.38, 2.55], [8.96, 4.43, 3.65], [9.5, 9.8, 5.72], [0.68, 3.84, 3.18]], "Si": [[9.22, 4.28, 8.48], [9.94, 4.96, 0.25]], "Sn": [[10.58, 5.54, 3.37], [7.42, 8.04, 3.46], [8.66, 2.33, 4.17], [2.65, 10.67, 2.69], [10.67, 8.66, 4.65], [3.92, 6.16, 7.95], [10.73, 0.38, 1.66], [6.36, 7.15, 0.64], [2.31, 4.26, 10.19], [1.67, 7.9, 9.52], [7.71, 2.43, 1.04], [2.96, 6.78, 1.93], [9.55, 0.95, 9.05], [0.63, 5.98, 6.89], [3.37, 4.96, 5.04], [10.77, 8.07, 1.44], [1.11, 2.62, 4.87], [1.79, 0.93, 9.88], [7.69, 9.85, 10.82], [6.79, 2.56, 7.03], [3.59, 2.39, 7.45], [3.37, 8.28, 5.29], [9.35, 7.89, 8.91], [6.7, 7.33, 6.78], [6.01, 4.29, 9.66], [7.65, 10.38, 6.11], [7.02, 4.91, 3.96]]}}, "density": {"method": "The volume that VASP's r²SCAN+rVV10 gave after the learned potential's quench.", "known_error": "It was 4% from the measured density (root mean square) in 45 oxide glasses and dense films.", "g_per_cm3": 6.08}, "thermal_conductivity": {"method": "Calculated by the harmonic theory of Allen and Feldman, in r²SCAN+rVV10 without spin, by our plane-wave PAW DFT code. That relaxed the cell's atoms again at its volume, to 0.003 eV/Å, and found its force constants by perturbation theory, at 500 eV and Γ. They were interpolated to 4×4×4 wavevectors, with the long-ranged forces of the Born charges. A mode's diffusivity sums its couplings to the others by the heat flux, and we gave that sum's delta function a Gaussian's standard deviation of 1.1 meV, which is four spacings of the lower half of the modes. The modes have Bose–Einstein statistics, and the structure is frozen at every temperature. Anharmonicity, the long free paths of sound waves, any electrons' heat and a film's interfaces are left out.", "known_error": "It usually reads low, and it failed its check on films. For about 55 bulk oxide glasses at room temperature, it gave a median 0.8 of the measured value, and 0.65 to 1.1 for eight in ten. About a quarter of those were measured as diffusivities, which we multiplied by our own heat capacities. For 19 oxide and nitride films the median was 0.8 too, but that range was 0.5 to 1.6, and it predicted the changes between one laboratory's films no better than assuming none. In–Zn and In–Ga–Zn oxides read 0.45 to 0.75, and no oxide of Hf or Zr could be checked. Other temperatures are nearly unchecked, and the cold values can be much lower still, as Si₃N₄'s was at 100 K.", "cautions": ["Some of these results are doubtful; see the notes after them."], "at_300_k_w_per_m_k": 0.739, "along_x_y_and_z_at_300_k_w_per_m_k": [0.707, 0.758, 0.751], "by_temperature_w_per_m_k": {"100 K": 0.423, "150 K": 0.549, "200 K": 0.635, "250 K": 0.696, "300 K": 0.739, "400 K": 0.792, "500 K": 0.821, "600 K": 0.839}, "notes_on_the_results": {"cautions": ["In this cell, some interpolated modes away from Γ are imaginary, and are left out."]}}, "dielectric_response": {"method": "Perturbation theory in r²SCAN+rVV10 by our DFT code, on a shifted 2×2×2 mesh, with the ions' part from the harmonic modes at Γ. One soft mode can dominate that part in a cell.", "known_error": "These weren't themselves checked against measurements. In 356 oxide cells both constants were a median 2% above those of a method in VASP, whose static constant erred by about 25% against measured oxides. That one was 1.6 to 1.8 times too high for five of nine films with much La or Zr, and only 0.4 to 0.6 of the four highest measured constants, those of Nb₂O₅, SrTa₂O₆, LaLuO₃ and a bismuth borate.", "electronic_dielectric_constant": 4.03, "static_dielectric_constant": 14.4, "mean_born_charges_e": {"In": 3.34, "O": -2.03, "Si": 3.53, "Sn": 4.05}}, "run_times": ["r²SCAN+rVV10 relaxation, perturbation theory with a field and Allen–Feldman sums in our DFT code (97 atoms): 503 s on 16 vCPUs (AMD EPYC)."]}